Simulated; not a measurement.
{"title": "H₂O(g) → OH* + H*, at two neighbouring atoms of a step's edge (bare C and bare C) on otherwise H-covered 4H-SiC(0001) with bilayer steps", "sort": "dissociative adsorption", "process": "epitaxy on 4H-SiC from the vapour, or its doping, pretreatment or contamination", "equation": "H₂O(g) → OH* + H*", "surface": "H-covered 4H-SiC(0001) with bilayer steps: the face that ends in Si, with a strip of the top bilayer, four zigzag chains wide, that runs along ⟨11-20⟩ and repeats every eight. The slab is two atomic layers thinner between the strips. The site is at the edge that ends in atoms with one dangling bond each. At the other edge, a top atom of Si is bonded to the lower terrace, and one of C bears two H. The terraces are far narrower than an off-axis wafer's, and only one of the polytype's two sorts of bilayer is on top. Each dangling bond bears H, except at the reacting site. The site is two neighbouring atoms of a step's edge (C and C), which are bare. What it costs to uncover a site isn't counted. In the equation, * marks a group on the surface.", "molecules": ["water"], "series": [{"series": "dissociative adsorption, as the face changes (reaction: H₂O(g) → OH* + H*; crystal: 4H-SiC; cover of the other sites: H)", "what_changes": "the face", "here": "(0001) with bilayer steps, at two neighbouring atoms of a step's edge (bare C and bare C)"}, {"series": "dissociative adsorption, as the reaction changes (crystal: 4H-SiC; face: (0001) with bilayer steps; cover of the other sites: H; at two neighbouring atoms of a step's edge (bare C and bare C))", "what_changes": "the reaction", "here": "H₂O(g) → OH* + H*"}, {"series": "dissociative adsorption, as the site changes (reaction: H₂O(g) → OH* + H*; crystal: 4H-SiC; face: (0001) with bilayer steps; cover of the other sites: H)", "what_changes": "the site", "here": "at two neighbouring atoms of a step's edge (bare C and bare C)"}], "method": {"slab": "The slab has 6 atomic layers, and was built at the bulk's r²SCAN+rVV10 lattice constants. Its lowest two layers are held, as is the underside's ending of H. The top's reconstruction and cover were chosen, and weren't tested against others. For this record DFT relaxed all but the 96 held atoms of the slab's 222 (Si₈₀C₈₀H₆₂), in a periodic cell of 12.30 by 21.30 Å at 90° (2.62 nm²) that is 22.5 Å high.", "dft": "Plane-wave PAW DFT in our DFT code, with a cutoff of 540 eV (around which the plane waves fade out), the single k-point (0.25, 0.25), Gaussian smearing of 0.02 eV and a dipole correction. Each gas is one molecule in a box, at the same cutoff. Structures were converged on r²SCAN+rVV10's own forces, to 0.03 eV/Å unless a doubt says otherwise, by our optimiser, in which a learned potential only chooses the next point. Each energy is then a single point with a search for lower electronic states, magnetic ones included. The values in HSE06-D3(BJ), rev-vdW-DF2, RPBE and ωB97M-V are such single points on r²SCAN+rVV10's structures, and not those methods' own minima or saddles. RPBE has no dispersion term, so can put a state that dispersion binds, as it does a large adsorbed molecule, far too high.", "search": "Paths were searched with the potential PET-MAD (PET-MAD-S 1.6, learned from r²SCAN without spin), with D3(BJ) added. From 2 choices of reacting atoms it relaxed 286 poses with the bonds half made, tried to climb from 4 of them to saddles, and drove the bonds from 30 other starts, and found 34 paths, repeats included. A path, or another reaction altogether, may exist.", "zero_point_terms": "They are harmonic, from the vibrations of 13 atoms at and around the reacting bonds, with all the others held. Each is for r²SCAN+rVV10's own states, and needn't suit a method whose value is between others.", "warnings": "The optimiser's points go through the program's interface for dynamics, which can warn of a trajectory's energy whenever the search jumps to an unrelated structure. A real change of electronic state at a given structure shows against its single point, and is then listed as a doubt."}, "known_errors": ["This sort of step missed our check against measurements. Against 3 measured activation energies of hydrides' and HCl's sticking on Si(001) and Ge(001), with zero-point terms added and the lowest of our mechanisms for each, r²SCAN+rVV10 was off by 0.33 eV on average (98% of their mean size), and too low in each. On the same structures the error was 0.26 eV (77%) in HSE06-D3(BJ), 0.21 eV (62%) in rev-vdW-DF2, 0.19 eV (57%) in RPBE. An apparent activation energy of sticking is only a rough measure of the saddle's energy from the gas.", "In 94 random steps of this kind, a second search with two to four times the tries found a path more than 0.1 eV lower, or one with no barrier, in 6, where barriers averaged 1.0 eV. Six slower ones hadn't ended, and neither search can find a mechanism that wasn't among its routes.", "On our structures, mostly of non-metals, VASP's single points repeated 133 of r²SCAN+rVV10's barriers to 0.008 eV on average (1% of their mean size), and 159 reaction energies to 0.012 eV (1%). A finer k-mesh moved such values by under 0.01 eV on average (under 1%), and by 0.17 eV at most.", "Energies are electronic ones, extrapolated to no smearing, with no zero-point, thermal or entropy terms and no spin–orbit coupling. They hold for this slab and coverage, and the slab's size wasn't varied for this case."], "reacting_bonds": {"where_the_product's_search_began": "OH goes to a surface C atom and H to the other", "bonds_to_form": ["O223–C31", "H224–C30"], "bonds_to_break": ["O223–H224"]}, "outcome": "No path for this step was found, so the barrier is unknown. One search ended thus: “The search hadn't ended after 241 DFT calculations.” The product is the lowest that a separate search with the potential found, relaxed by DFT.", "values": [{"quantity": "barrier", "definition": "No path was found.", "eV": null}, {"quantity": "adsorption energy", "definition": "The energy of the adsorbed complex less that of the reactants apart. It's negative where the gas binds, before it reacts. Only places near the reacting sites were searched.", "eV": {"r²SCAN+rVV10": -0.24, "HSE06-D3(BJ)": -0.22, "rev-vdW-DF2": -0.21, "RPBE": 0.04, "ωB97M-V": -0.24}, "agreement": "The slab's 4 methods with dispersion agree on the sign, and span 0.03 eV, or 12% of r²SCAN+rVV10's value. RPBE, without dispersion, has the opposite sign to r²SCAN+rVV10.", "zero_point_term_to_add_eV": {"r²SCAN+rVV10": 0.05}}, {"quantity": "reaction energy", "definition": "The energy of the surface after the step less that of the reactants apart. It's negative where the step releases energy.", "eV": {"r²SCAN+rVV10": -2.54, "HSE06-D3(BJ)": -2.72, "rev-vdW-DF2": -2.73, "RPBE": -2.12, "ωB97M-V": -2.95}, "agreement": "The slab's 4 methods with dispersion agree on the sign, and span 0.41 eV, or 16% of r²SCAN+rVV10's value. RPBE, without dispersion, has the same sign as r²SCAN+rVV10.", "zero_point_term_to_add_eV": {"r²SCAN+rVV10": 0.13}}], "states": {"about": "All of these are r²SCAN+rVV10's, unless a key names another method. An atom's number is its place in the cell, and a bonded neighbour is any atom within about 1.3 times the sum of the covalent radii, which at a saddle can be a mere contact. Energies count from the surface before the step, with any arriving gas far away. Stiff vibrations are the harmonic ones above 1300 cm⁻¹, of the atoms around the reacting bonds alone. Bader's charges are left out where their basins were doubtful, and on a slab with covalent bonds between like atoms, where their signs can mislead. Löwdin's are on another scale, and are too positive by the electrons that their orbitals miss, as their mean shows. Atoms' moments are Hirshfeld's. A slab's gap and edges are those of the whole thin slab at its k-points, surface states and underside included, so they aren't the material's own. Those points omit Γ, so they can overstate even the slab's gap, and serve only to compare states. Where a molecule has no bound empty level, its LUMO is a state of its box. The dipole is the whole cell's, and is positive where its positive end is on top.", "in_order": [{"state": "the surface before the step", "is": "a minimum", "stiff_vibrations_per_cm": [2179, 2181, 2191], "bonded_neighbours_Å": {"C30": "Si15 1.84, Si14 1.85, Si46 1.85", "C31": "Si15 1.84, Si16 1.85, Si47 1.85"}, "loewdin_charges_e": {"C30": -0.78, "C31": -0.78, "mean of all atoms": 0.04}, "moments_muB": {"cell": 2.0, "C31": 0.61, "C30": 0.61, "Si15": 0.11}, "gap_eV": {"r²SCAN+rVV10": 1.62, "HSE06-D3(BJ)": 2.3}, "band_edges_from_the_vacuum_eV": {"r²SCAN+rVV10": {"highest_filled": -5.94, "lowest_empty": -4.33}, "HSE06-D3(BJ)": {"highest_filled": -6.32, "lowest_empty": -4.02}}, "dipole_e_Å": -2.42}, {"state": "the arriving gas", "is": "a molecule of H₂O", "lengths_Å": {"O223–H224": 0.96}, "stiff_vibrations_per_cm": [1642, 3812, 3915], "bonded_neighbours_Å": {"O223": "H224 0.96, H225 0.96", "H224": "O223 0.96"}, "loewdin_charges_e": {"O223": -0.73, "H224": 0.43, "mean of all atoms": 0.04}, "homo_lumo_gap_eV": {"r²SCAN+rVV10": 7.22, "HSE06-D3(BJ)": 7.97}}, {"state": "the adsorbed complex", "is": "a minimum off the path, the lowest that was found with the gas whole, which may lie at another site", "energy_eV": -0.24, "lengths_Å": {"O223–H224": 0.96, "O223–Si14": 3.13, "H224–H212": 2.25}, "stiff_vibrations_per_cm": [1630, 2170, 2180, 2191, 3771, 3876], "bonded_neighbours_Å": {"Si14": "H206 1.49, C30 1.85, C29 1.87, C26 1.91", "H212": "Si50 1.49", "O223": "H225 0.96, H224 0.96", "H224": "O223 0.96"}, "loewdin_charges_e": {"Si14": 0.99, "H212": -0.12, "O223": -0.7, "H224": 0.41, "mean of all atoms": 0.04}, "moments_muB": {"cell": 2.0, "C31": 0.61, "C30": 0.6, "Si15": 0.11}, "gap_eV": {"r²SCAN+rVV10": 1.59, "HSE06-D3(BJ)": 2.27}, "dipole_e_Å": -2.34}, {"state": "the surface after the step", "is": "a minimum", "energy_eV": -2.54, "lengths_Å": {"O223–C31": 1.46, "H224–C30": 1.1, "O223–H224": 3.0}, "stiff_vibrations_per_cm": [2176, 2187, 2194, 3020, 3646], "bonded_neighbours_Å": {"C30": "H224 1.10, Si14 1.87, Si15 1.87, Si46 1.88", "C31": "O223 1.46, Si16 1.89, Si15 1.89, Si47 1.90", "O223": "H225 0.97, C31 1.46", "H224": "C30 1.10"}, "loewdin_charges_e": {"C30": -0.95, "C31": -0.52, "O223": -0.52, "H224": 0.22, "mean of all atoms": 0.04}, "gap_eV": {"r²SCAN+rVV10": 3.37, "HSE06-D3(BJ)": 3.99}, "band_edges_from_the_vacuum_eV": {"r²SCAN+rVV10": {"highest_filled": -6.02, "lowest_empty": -2.65}, "HSE06-D3(BJ)": {"highest_filled": -6.41, "lowest_empty": -2.42}}, "dipole_e_Å": -2.5}]}, "structures": {"about": "Positions in Å of the reacting groups and the atoms that hold them, with the vacuum along +z. The slab is periodic in its plane, so two bonded atoms may be printed a cell apart. The minima and saddles are r²SCAN+rVV10's.", "the surface before the step": "Si14 3.06 8.78 12.76; Si15 6.15 8.79 12.77; Si16 9.24 8.78 12.76; C30 4.61 9.50 12.06; C31 7.69 9.50 12.06; Si46 4.61 9.75 10.23; Si47 7.69 9.75 10.23", "the surface after the step": "Si14 3.08 8.77 12.75; Si15 6.14 8.74 12.76; Si16 9.23 8.73 12.77; C30 4.62 9.63 12.12; C31 7.69 9.63 12.15; Si46 4.61 9.75 10.25; Si47 7.68 9.75 10.25; O223 7.61 10.91 12.85; H224 4.64 10.64 12.56; H225 8.31 11.49 12.53"}, "run_times": ["relaxations with the learned potential PET-MAD and D3(BJ) (222 atoms): 36 s on 8 vCPUs (Intel Xeon).", "r²SCAN+rVV10 relaxation in our DFT code, with the learned potential PET-MAD choosing the steps, 10 runs (222 to 225 atoms): 98 to 1,182 s each on 16 vCPUs (AMD EPYC).", "r²SCAN+rVV10 single point in our DFT code, with a search for lower electronic states, 10 runs (222 to 225 atoms): 274 to 1,550 s each on 16 vCPUs (AMD EPYC, Intel Xeon).", "search for the step's paths with the learned potential PET-MAD and D3(BJ), 2 runs (225 atoms): 4,028 to 9,785 s each on 16 vCPUs (AMD EPYC, Intel Xeon).", "r²SCAN+rVV10 relaxation of a molecule in our DFT code, with the learned potential PET-MAD choosing the steps (3 atoms): 17 s on 8 vCPUs (AMD EPYC).", "r²SCAN+rVV10 single point of a molecule in our DFT code, with a search for lower electronic states (3 atoms): 13 s on 8 vCPUs (AMD EPYC).", "r²SCAN+rVV10 search for saddles and their ends in our DFT code, with the learned potential PET-MAD choosing the steps, 2 runs (225 atoms): 54,205 to 54,264 s each on 16 vCPUs (Intel Xeon).", "search for the lowest product with the learned potential PET-MAD and D3(BJ) (225 atoms): 541 s on 16 vCPUs (AMD EPYC).", "rev-vdW-DF2 single point of a molecule in our DFT code, with a search for lower electronic states (3 atoms): 9 s on 8 vCPUs (AMD EPYC).", "RPBE single point of a molecule in our DFT code, with a search for lower electronic states (3 atoms): 5 s on 8 vCPUs (AMD EPYC).", "HSE06-D3(BJ) single point of a molecule in our DFT code, with a search for lower electronic states (3 atoms): 10 s on 8 vCPUs (AMD EPYC).", "ωB97M-V single point of a molecule in our DFT code, with a search for lower electronic states (3 atoms): 30 s on 8 vCPUs (AMD EPYC).", "rev-vdW-DF2 single point in our DFT code, with a search for lower electronic states, 4 runs (222 to 225 atoms): 243 to 391 s each on 16 vCPUs (AMD EPYC, Intel Xeon).", "RPBE single point in our DFT code, with a search for lower electronic states, 4 runs (222 to 225 atoms): 119 to 643 s each on 16 vCPUs (AMD EPYC, Intel Xeon, Intel Xeon 6975P-C).", "HSE06-D3(BJ) single point in our DFT code, with a search for lower electronic states, 4 runs (222 to 225 atoms): 24 to 43 s each on one H100.", "ωB97M-V single point in our DFT code, with a search for lower electronic states, 4 runs (222 to 225 atoms): 88 to 130 s each on one H100.", "r²SCAN+rVV10 force constants by finite differences in our DFT code, 4 runs (222 to 225 atoms): 2,283 to 3,667 s each on 16 vCPUs (Intel Xeon, Intel Xeon 6975P-C).", "r²SCAN+rVV10 force constants by finite differences in our DFT code (3 atoms): 33 s on 8 vCPUs (AMD EPYC)."]}